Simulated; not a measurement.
{"formula": "Mo2Ir5Pd", "space_group": "Amm2", "property": "orbital make-up of the electronic states", "method": {"name": "r²SCAN, with Löwdin's projections of the states", "program": "our DFT code", "known_error": "In our tests on 61 crystals, our DFT code and VASP agreed within 0.05 eV on a centre and 1 point on a share nine times in ten, but another choice of orbitals often changes a share by 10 to 60% of itself, and typically moves a centre by 0.1 eV, or by 0.3 for an early metal's d and 0.7 for a metal's p."}, "notes": ["Our DFT code projects the states on free atoms' orbitals, made orthogonal by Löwdin's method, and our own script averages over energy, so counts and shares are approximate.", "A shell's centre is the mean energy of the middle 80% of its filled states, over all its element's atoms, and its marks are the means around their 10% and 90% points. Its count includes its share of the bonds, so a formally empty shell has one too.", "Energies are from the Fermi level, and states are counted down to −12 eV, or −17 for Mo 4d. A shell may have gaps between its marks, so its centre is a mean and needn't be a level. Weight in a distant band can pull a mark far out, and the centre too.", "Densities of states are of both spins, and are converged to about 5%, except beside narrow peaks and in dips. Those at the Fermi level are averaged over about 0.1 eV, so beside a steep edge they take in its tail.", "The rest of the states lies in shells that aren't named, such as most elements' outer s, or in no orbital, as between the atoms. Most metals' empty p shells aren't projected on, so their neighbours' counts and shares take in part of that weight.", "These states are calculated without spin–orbit coupling, which would split Ir 5d."], "values": {"filled_shells": {"Mo 4d": {"electrons_per_atom": 5.1, "centre_eV": -3.67, "lower_mark_eV": -6.7, "upper_mark_eV": -1.0}, "Ir 5d": {"electrons_per_atom": 7.8, "centre_eV": -3.94, "lower_mark_eV": -6.6, "upper_mark_eV": -1.3}, "Pd 4d": {"electrons_per_atom": 9.1, "centre_eV": -4.31, "lower_mark_eV": -6.5, "upper_mark_eV": -1.8}}, "states_at_the_fermi_level_per_eV_per_atom": 0.65, "mean_states_per_eV_per_atom_in_ranges_from_the_fermi_level": {"−1.5 to 0 eV": 0.6, "−0.3 to 0 eV": 0.64, "0 to 0.3 eV": 0.66, "0 to 1.5 eV": 1.04}, "shares_at_the_fermi_level_percent": {"Ir 5d": 56, "Mo 4d": 28, "Pd 4d": 10, "the rest": 6}, "states_at_the_fermi_level_per_eV_per_atom_of_its_element": {"Mo 4d": 0.74, "Ir 5d": 0.59, "Pd 4d": 0.5}}, "structure": {"cell": {"a": 4.392, "b": 5.521, "c": 9.535}, "sites": [["Mo", "2a", 0, 0, 0], ["Mo", "2b", 0.5, 0, 0.3294], ["Ir", "2a", 0, 0, 0.5006], ["Ir", "4d", 0, 0.2491, 0.2498], ["Ir", "4e", 0.5, 0.2467, 0.5802], ["Pd", "2b", 0.5, 0, 0.833]], "relaxed_in": "r²SCAN", "starting_structure": "a calculated one from the Open Quantum Materials Database"}, "ground_state": {"method": "r²SCAN", "program": "our DFT code", "energy_above_hull_meV_per_atom": 70, "magnetic_order": "none"}, "notes_on_the_results": {"notes": ["Within 1.5 eV of the Fermi level the density of states, per eV and atom and averaged over about 0.1 eV, is highest (1.26) at +0.40 eV. Within 1.5 eV of the Fermi level it is lowest (0.45) at −0.90 eV."]}, "run_times": {"this_property": ["Our DFT code, r²SCAN single point with density of states (8 atoms, 8×8×8 k-mesh, 2,940-point k-mesh for the density of states): 71 s on 16 vCPUs (Intel Xeon)."]}}